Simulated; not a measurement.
{"molecule": "Zr(MeCp)Me(OMe)", "what": "How methoxo(methyl)(methylcyclopentadienyl)zirconium ionises, takes up an electron and breaks into ions, in the gas", "formula": "C8H13OZr", "ligands": {"MeCp": "methylcyclopentadienyl", "Me": "methyl", "OMe": "methoxo"}, "about": "Each species is calculated as one molecule in vacuum, in its lowest form found. Molecules are chosen to fill series, and some have never been made.", "series": ["The ions of Zr(MeCp)ₙMe(OMe), in the gas", "Ions by the loss of Me from Zr(MeCp)ₙMe(OMe), in the gas", "Ions by the loss of OMe from Zr(MeCp)ₙMe(OMe), in the gas"], "method": {"program": "PySCF 2.15.1, with density fitting. Our own code converges most of its orbitals, by direct minimisation, moves the atoms, and does some of its sums in a faster order.", "structures": "Relaxed in ωB97X-D3(BJ) and def2-TZVP (def2-SVP on C and H past 12 atoms), with core potentials beyond Kr, and with diffuse s and p functions for an anion. Differences of its forces gave the harmonic vibrations. Hirshfeld's charges and spins rest on spherical, spin-restricted Hartree–Fock atoms in their ground configurations, with fractional fillings.", "search": "A neutral's shapes, conformers and spins were searched with the learned potential OrbMol-v2, and then with DFT. Each ion was relaxed in its likely spins, first in def2-SVP, from the neutral's structure, from forms that the potential proposed and, with up to 8 atoms, from stretched and bent ones. It's the lowest form that any start reached, even if its bonds changed. Other isomers weren't searched for, and may lie lower.", "energies": "Differences of single points on those structures, with all electrons and scalar relativity (X2C), in x2c-TZVPPall with diffuse s, p and d functions (on H, x2c-TZVPall with a diffuse s). Each electronic state is the lowest found in ωB97X-D3(BJ), and the other methods start from it. Open shells are unrestricted, and so is a singlet where that was found to lower it. The main method is ωB97M-V, whose VV10 term is added after convergence, and B2GP-PLYP is a double hybrid. Each species has the spin that is lowest in ωB97M-V, unless all three other functionals put another lower. PBE0, and r²SCAN more so, tend to spread a hole or an extra electron too widely, which makes such ions too stable. An anion counts only if it holds its electron, in ωB97M-V and at its own structure, since the energy of one that doesn't depends on the basis.", "shared_terms": "Every method's value includes the same spin–orbit shift, from two-component X2C with Boettger's screening, in a split-valence basis, with 30% exact and 70% non-collinear Slater exchange, whose spin part is scaled where a transition metal's spin would otherwise change. In tests that scaling itself lowered a state by up to 0.14 eV (2% of an ionisation energy), and which states had it isn't recorded. The shift can also miss much of a degenerate level's lowering, which matters most in small radicals of heavy metals. Adiabatic values and thresholds are for 0 K, with the same unscaled zero-point energies. Vertical ones have none. An affinity is positive where the anion lies below the neutral.", "neutrals_whose_search_was_refined_in_PBE0-D3(BJ)_in_dft": ["Zr(MeCp)Me(OMe)", "MeCp", "CH3", "OCH3"]}, "checks_against_measurements": ["On 24 measured vertical ionisation energies of transition metals' compounds (d⁰ and d¹⁰ halides and oxides, metallocenes and two carbonyls), ωB97M-V is off by a mean of 0.22 eV (2.3%), which passes the limit of 5% that was set beforehand, as do its trends. It had no case like this one, so this counts as unchecked.", "On 23 measured adiabatic ionisation energies of transition metals' compounds (small oxides, carbonyls, Cp compounds and three monofluorides), ωB97M-V is off by a mean of 0.22 eV (2.9%), which passes the limit of 5% that was set beforehand, as do its trends. It had no case like this one, so this counts as unchecked.", "On 36 measured adiabatic electron affinities of transition metals' compounds (mostly oxides and carbonyls, with only two halides), ωB97M-V is off by a mean of 0.20 eV (9.8%), which passes the limit of 12% that was set beforehand, as do its trends. It had no case like this one, so this counts as unchecked.", "On 14 measured vertical detachment energies (two thirds of them of metal halides' closed-shell anions), ωB97M-V is off by a mean of 0.13 eV (2.7%), but that is too few to judge. It gave no value for 1 more. Its mean signed error is -2.0%, and its largest is 0.22 eV. Its differences between related molecules are 17% off, and 5 of the 5 that are clearly not zero have the right sign. The other methods' mean errors are PBE0-D3(BJ) 11.1% on 14, r²SCAN-D4 15.0% on 14, B2GP-PLYP-D3(BJ) 5.4% on 14, CCSD(T) 1.2% on 14.", "On 16 measured thresholds of dissociative ionisation (of halomethanes, three hydrides and three carbonyls), ωB97M-V is off by a mean of 0.25 eV (2.1%), which passes the limit of 3% that was set beforehand, as do its trends. It had no case like this one, so this counts as unchecked.", "Vertical affinities and the other thresholds have no check of their own."], "check_of_the_search": "120 of these molecules, of up to 25 atoms, were drawn at random and calculated again from other starts, with twice the search. Of 63 main-group ones, 59 kept their ionisation energies and adiabatic affinity within 0.05 eV (about 0.5% of an ionisation energy), and in 1 a value changed by over 0.2 eV or only one search found the ion. Of 57 with a transition metal, 54 kept their ionisation energies and adiabatic affinity within 0.05 eV (about 0.5% of an ionisation energy), and in none a value changed by over 0.2 eV or only one search found the ion.", "check_in_a_second_code": "Psi4 1.11 repeated ωB97M-V's single points for 56 small molecules drawn at random, from its own first guess and with no search for the electronic state. Of 99 adiabatic ionisation energies and affinities, 88 agree within 0.02 eV (about 0.2% of an ionisation energy, or 1% of an affinity), and 9 differ by over 0.1 eV. In 8 of those Psi4's total energies are the higher, as they would be if it stopped in a higher state. The median difference is 0.3 meV. ", "doubts": ["Some of these results are doubtful; see the notes after them."], "ionisation": {"vertical_ionisation_energy": {"eV": {"ωB97M-V": 5.88, "PBE0-D3(BJ)": 5.88, "r²SCAN-D4": 5.9, "B2GP-PLYP-D3(BJ)": 5.85}, "agreement": "They agree on its sign, and span 0.05 eV (1% of ωB97M-V's).", "of_which_eV": {"spin–orbit": 0.0}}, "adiabatic_ionisation_energy": {"eV": {"ωB97M-V": 5.76, "PBE0-D3(BJ)": 5.7, "r²SCAN-D4": 5.72, "B2GP-PLYP-D3(BJ)": 5.7}, "agreement": "They agree on its sign, and span 0.06 eV (1% of ωB97M-V's).", "of_which_eV": {"zero-point": 0.06, "spin–orbit": 0.0}}, "the_ion's_relaxation_from_the_neutral's_structure_in_ωB97M-V_eV": -0.18, "the_orbital_that_is_emptied_in_ωB97M-V": {"percent_on": {"Zr 4d": 71, "Zr 5s": 19, "C 2p": 6}, "rms_radius_Å": 1.7, "without_that_electron_it_is_a": "singlet"}}, "attachment": {"vertical_electron_affinity": {"eV": {"ωB97M-V": 0.05, "PBE0-D3(BJ)": 0.03, "r²SCAN-D4": 0.05, "B2GP-PLYP-D3(BJ)": 0.18}, "agreement": "They leave its sign open, as one is within 0.05 eV of zero, and span 0.15 eV.", "of_which_eV": {"spin–orbit": 0.0}}, "adiabatic_electron_affinity": {"eV": {"ωB97M-V": 0.16, "PBE0-D3(BJ)": 0.13, "r²SCAN-D4": 0.15, "B2GP-PLYP-D3(BJ)": 0.25}, "agreement": "They agree on its sign, and span 0.12 eV (75% of ωB97M-V's).", "of_which_eV": {"zero-point": 0.09, "spin–orbit": 0.0}}, "anion's_vertical_detachment_energy": {"eV": {"ωB97M-V": 0.21, "PBE0-D3(BJ)": 0.17, "r²SCAN-D4": 0.18, "B2GP-PLYP-D3(BJ)": 0.3}, "agreement": "They agree on its sign, and span 0.13 eV (62% of ωB97M-V's).", "of_which_eV": {"spin–orbit": 0.0}}, "the_ion's_relaxation_from_the_neutral's_structure_in_ωB97M-V_eV": -0.03, "the_extra_electron's_orbital_in_the_relaxed_anion_in_ωB97M-V": {"percent_on": {"Zr 4d": 60, "Zr 5s": 22, "C 2p": 12, "beyond the free atoms' filled and partly filled shells": 4}, "rms_radius_Å": 2.2, "without_that_electron_it_is_a": "doublet"}}, "breaking": {"a_threshold_is": "The least energy that an electron has to bring, for two parts at rest in their lowest forms. An ion can appear later than that, since no barrier or rate of breaking is calculated, and attachment happens only at the molecule's resonances, which aren't calculated either. A negative threshold means that the step gives out energy. To break a bond into neutrals or an ion pair, an electron usually has to excite the molecule first, which can take several eV more than the energy given. Only the breaks that are listed were calculated, and another, such as one within a ligand or the loss of H2 or HX, may need less.", "breaks": [{"parts": [{"species": "ZrMe(OMe)", "name": "methoxo(methyl)zirconium", "spins": {"ZrMe(OMe)": "triplet", "ZrMe(OMe)⁺": "doublet", "ZrMe(OMe)⁻": "doublet"}, "in_ωB97M-V_eV": {"adiabatic ionisation energy": 5.83, "adiabatic electron affinity": 0.69}}, {"species": "MeCp", "name": "methylcyclopentadienyl radical", "spins": {"MeCp": "doublet", "MeCp⁺": "triplet", "MeCp⁻": "singlet"}, "in_ωB97M-V_eV": {"adiabatic ionisation energy": 8.0, "adiabatic electron affinity": 1.6}}], "thresholds": [{"bond dissociation energy at 0 K": "Zr(MeCp)Me(OMe) → ZrMe(OMe) + MeCp", "eV": {"ωB97M-V": 4.69, "PBE0-D3(BJ)": 4.52, "r²SCAN-D4": 4.39, "B2GP-PLYP-D3(BJ)": 4.83}, "agreement": "They agree on its sign, and span 0.44 eV (9% of ωB97M-V's).", "of_which_eV": {"zero-point": -0.15, "spin–orbit": 0.0}}, {"dissociative ionisation": "e⁻ + Zr(MeCp)Me(OMe) → ZrMe(OMe)⁺ + MeCp + 2 e⁻", "eV": {"ωB97M-V": 10.51, "PBE0-D3(BJ)": 10.39, "r²SCAN-D4": 10.24, "B2GP-PLYP-D3(BJ)": 10.61}, "agreement": "They agree on its sign, and span 0.37 eV (4% of ωB97M-V's).", "of_which_eV": {"zero-point": -0.12, "spin–orbit": 0.0}, "dissociation_energy_of_Zr(MeCp)Me(OMe)⁺_into_these_in_ωB97M-V_eV": 4.76}, {"dissociative ionisation": "e⁻ + Zr(MeCp)Me(OMe) → ZrMe(OMe) + MeCp⁺ + 2 e⁻", "eV": {"ωB97M-V": 12.69, "PBE0-D3(BJ)": 12.42, "r²SCAN-D4": 12.23, "B2GP-PLYP-D3(BJ)": 12.7}, "agreement": "They agree on its sign, and span 0.47 eV (4% of ωB97M-V's).", "of_which_eV": {"zero-point": -0.12, "spin–orbit": 0.0}, "dissociation_energy_of_Zr(MeCp)Me(OMe)⁺_into_these_in_ωB97M-V_eV": 6.93}, {"dissociative attachment": "e⁻ + Zr(MeCp)Me(OMe) → ZrMe(OMe)⁻ + MeCp", "eV": {"ωB97M-V": 3.99, "PBE0-D3(BJ)": 3.99, "r²SCAN-D4": 3.87, "B2GP-PLYP-D3(BJ)": 4.21}, "agreement": "They agree on its sign, and span 0.34 eV (9% of ωB97M-V's).", "of_which_eV": {"zero-point": -0.19, "spin–orbit": 0.0}, "dissociation_energy_of_Zr(MeCp)Me(OMe)⁻_into_these_in_ωB97M-V_eV": 4.15}, {"dissociative attachment": "e⁻ + Zr(MeCp)Me(OMe) → ZrMe(OMe) + MeCp⁻", "eV": {"ωB97M-V": 3.08, "PBE0-D3(BJ)": 2.98, "r²SCAN-D4": 2.89, "B2GP-PLYP-D3(BJ)": 3.17}, "agreement": "They agree on its sign, and span 0.28 eV (9% of ωB97M-V's).", "of_which_eV": {"zero-point": -0.17, "spin–orbit": 0.0}, "dissociation_energy_of_Zr(MeCp)Me(OMe)⁻_into_these_in_ωB97M-V_eV": 3.25}, {"ion pair": "e⁻ + Zr(MeCp)Me(OMe) → ZrMe(OMe)⁺ + MeCp⁻ + e⁻", "eV": {"ωB97M-V": 8.91, "PBE0-D3(BJ)": 8.84, "r²SCAN-D4": 8.74, "B2GP-PLYP-D3(BJ)": 8.96}, "agreement": "They agree on its sign, and span 0.22 eV (2% of ωB97M-V's).", "of_which_eV": {"zero-point": -0.13, "spin–orbit": 0.0}}]}, {"parts": [{"species": "Zr(MeCp)(OMe)", "name": "methoxo(methylcyclopentadienyl)zirconium", "spins": {"Zr(MeCp)(OMe)": "triplet", "Zr(MeCp)(OMe)⁺": "doublet", "Zr(MeCp)(OMe)⁻": "doublet"}, "in_ωB97M-V_eV": {"adiabatic ionisation energy": 5.47, "adiabatic electron affinity": 0.42}}, {"species": "CH3", "name": "methyl radical", "spins": {"CH3": "doublet", "CH3⁺": "singlet", "CH3⁻": "singlet"}, "in_ωB97M-V_eV": {"adiabatic ionisation energy": 9.74, "adiabatic electron affinity": 0.05}}], "thresholds": [{"bond dissociation energy at 0 K": "Zr(MeCp)Me(OMe) → Zr(MeCp)(OMe) + CH3", "eV": {"ωB97M-V": 3.09, "PBE0-D3(BJ)": 2.91, "r²SCAN-D4": 2.78, "B2GP-PLYP-D3(BJ)": 2.99}, "agreement": "They agree on its sign, and span 0.31 eV (10% of ωB97M-V's).", "of_which_eV": {"zero-point": -0.13, "spin–orbit": 0.0}}, {"dissociative ionisation": "e⁻ + Zr(MeCp)Me(OMe) → Zr(MeCp)(OMe)⁺ + CH3 + 2 e⁻", "eV": {"ωB97M-V": 8.56, "PBE0-D3(BJ)": 8.5, "r²SCAN-D4": 8.49, "B2GP-PLYP-D3(BJ)": 8.58}, "agreement": "They agree on its sign, and span 0.09 eV (1% of ωB97M-V's).", "of_which_eV": {"zero-point": -0.11, "spin–orbit": 0.0}, "dissociation_energy_of_Zr(MeCp)Me(OMe)⁺_into_these_in_ωB97M-V_eV": 2.81}, {"dissociative ionisation": "e⁻ + Zr(MeCp)Me(OMe) → Zr(MeCp)(OMe) + CH3⁺ + 2 e⁻", "eV": {"ωB97M-V": 12.83, "PBE0-D3(BJ)": 12.9, "r²SCAN-D4": 12.93, "B2GP-PLYP-D3(BJ)": 12.76}, "agreement": "They agree on its sign, and span 0.17 eV (1% of ωB97M-V's).", "of_which_eV": {"zero-point": -0.09, "spin–orbit": 0.0}, "dissociation_energy_of_Zr(MeCp)Me(OMe)⁺_into_these_in_ωB97M-V_eV": 7.07}, {"dissociative attachment": "e⁻ + Zr(MeCp)Me(OMe) → Zr(MeCp)(OMe)⁻ + CH3", "eV": {"ωB97M-V": 2.68, "PBE0-D3(BJ)": 2.62, "r²SCAN-D4": 2.43, "B2GP-PLYP-D3(BJ)": 2.77}, "agreement": "They agree on its sign, and span 0.34 eV (13% of ωB97M-V's).", "of_which_eV": {"zero-point": -0.17, "spin–orbit": -0.01}, "dissociation_energy_of_Zr(MeCp)Me(OMe)⁻_into_these_in_ωB97M-V_eV": 2.84}, {"dissociative attachment": "e⁻ + Zr(MeCp)Me(OMe) → Zr(MeCp)(OMe) + CH3⁻", "eV": {"ωB97M-V": 3.04, "PBE0-D3(BJ)": 2.98, "r²SCAN-D4": 2.91, "B2GP-PLYP-D3(BJ)": 3.04}, "agreement": "They agree on its sign, and span 0.13 eV (4% of ωB97M-V's).", "of_which_eV": {"zero-point": -0.16, "spin–orbit": 0.0}, "dissociation_energy_of_Zr(MeCp)Me(OMe)⁻_into_these_in_ωB97M-V_eV": 3.2}, {"ion pair": "e⁻ + Zr(MeCp)Me(OMe) → Zr(MeCp)(OMe)⁺ + CH3⁻ + e⁻", "eV": {"ωB97M-V": 8.51, "PBE0-D3(BJ)": 8.57, "r²SCAN-D4": 8.62, "B2GP-PLYP-D3(BJ)": 8.63}, "agreement": "They agree on its sign, and span 0.12 eV (1% of ωB97M-V's).", "of_which_eV": {"zero-point": -0.14, "spin–orbit": 0.0}}]}, {"parts": [{"species": "Zr(MeCp)Me", "name": "methyl(methylcyclopentadienyl)zirconium", "spins": {"Zr(MeCp)Me": "triplet", "Zr(MeCp)Me⁺": "doublet", "Zr(MeCp)Me⁻": "quartet"}, "in_ωB97M-V_eV": {"adiabatic ionisation energy": 5.6, "adiabatic electron affinity": 0.34}}, {"species": "OCH3", "name": "methoxy radical", "spins": {"OCH3": "doublet", "OCH3⁺": "singlet", "OCH3⁻": "singlet"}, "in_ωB97M-V_eV": {"adiabatic ionisation energy, to OCH3⁺ (rearranged)": 7.17, "adiabatic electron affinity": 1.46}, "notes": ["OCH3⁺ has 1 stretched or broken C–H bond (1.89 Å) and 1 new O–H contact at a bonding distance (0.98 Å).", "In the search's def2-SVP, the lowest form with the neutral's bonds is a triplet 3.5 eV higher, which may not be a minimum."]}], "thresholds": [{"bond dissociation energy at 0 K": "Zr(MeCp)Me(OMe) → Zr(MeCp)Me + OCH3", "eV": {"ωB97M-V": 5.13, "PBE0-D3(BJ)": 4.9, "r²SCAN-D4": 4.9, "B2GP-PLYP-D3(BJ)": 5.21}, "agreement": "They agree on its sign, and span 0.31 eV (6% of ωB97M-V's).", "of_which_eV": {"zero-point": -0.17, "spin–orbit": 0.0}}, {"dissociative ionisation": "e⁻ + Zr(MeCp)Me(OMe) → Zr(MeCp)Me⁺ + OCH3 + 2 e⁻", "eV": {"ωB97M-V": 10.73, "PBE0-D3(BJ)": 10.52, "r²SCAN-D4": 10.55, "B2GP-PLYP-D3(BJ)": 10.85}, "agreement": "They agree on its sign, and span 0.33 eV (3% of ωB97M-V's).", "of_which_eV": {"zero-point": -0.12, "spin–orbit": 0.0}, "dissociation_energy_of_Zr(MeCp)Me(OMe)⁺_into_these_in_ωB97M-V_eV": 4.97}, {"dissociative ionisation": "e⁻ + Zr(MeCp)Me(OMe) → Zr(MeCp)Me + OCH3⁺ (rearranged) + 2 e⁻", "eV": {"ωB97M-V": 12.31, "PBE0-D3(BJ)": 12.27, "r²SCAN-D4": 12.34, "B2GP-PLYP-D3(BJ)": 12.38}, "agreement": "They agree on its sign, and span 0.11 eV (1% of ωB97M-V's).", "of_which_eV": {"zero-point": -0.06, "spin–orbit": 0.0}, "dissociation_energy_of_Zr(MeCp)Me(OMe)⁺_into_these_in_ωB97M-V_eV": 6.55}, {"dissociative attachment": "e⁻ + Zr(MeCp)Me(OMe) → Zr(MeCp)Me⁻ + OCH3", "eV": {"ωB97M-V": 4.79, "PBE0-D3(BJ)": 4.41, "r²SCAN-D4": 4.35, "B2GP-PLYP-D3(BJ)": 4.85}, "agreement": "They agree on its sign, and span 0.50 eV (10% of ωB97M-V's).", "of_which_eV": {"zero-point": -0.23, "spin–orbit": 0.0}, "dissociation_energy_of_Zr(MeCp)Me(OMe)⁻_into_these_in_ωB97M-V_eV": 4.95}, {"dissociative attachment": "e⁻ + Zr(MeCp)Me(OMe) → Zr(MeCp)Me + OCH3⁻", "eV": {"ωB97M-V": 3.67, "PBE0-D3(BJ)": 3.52, "r²SCAN-D4": 3.51, "B2GP-PLYP-D3(BJ)": 3.71}, "agreement": "They agree on its sign, and span 0.20 eV (5% of ωB97M-V's).", "of_which_eV": {"zero-point": -0.2, "spin–orbit": 0.0}, "dissociation_energy_of_Zr(MeCp)Me(OMe)⁻_into_these_in_ωB97M-V_eV": 3.83}, {"ion pair": "e⁻ + Zr(MeCp)Me(OMe) → Zr(MeCp)Me⁺ + OCH3⁻ + e⁻", "eV": {"ωB97M-V": 9.27, "PBE0-D3(BJ)": 9.14, "r²SCAN-D4": 9.16, "B2GP-PLYP-D3(BJ)": 9.35}, "agreement": "They agree on its sign, and span 0.21 eV (2% of ωB97M-V's).", "of_which_eV": {"zero-point": -0.15, "spin–orbit": 0.0}}]}], "notes": ["In ωB97M-V the lowest dissociative ionisation here is e⁻ + Zr(MeCp)Me(OMe) → Zr(MeCp)(OMe)⁺ + CH3 + 2 e⁻, at 8.56 eV. It's the lowest in the other methods too.", "In ωB97M-V the lowest dissociative attachment here is e⁻ + Zr(MeCp)Me(OMe) → Zr(MeCp)(OMe)⁻ + CH3, at 2.68 eV. It's the lowest in the other methods too."]}, "structures": [{"species": "Zr(MeCp)Me(OMe)", "spin": "doublet", "⟨S²⟩_in_ωB97M-V": 0.75, "in_ωB97X-D3(BJ)": {"parts": [{"part": "Zr", "count": 1, "Hirshfeld_charge_e": 0.52, "Hirshfeld_spin": 0.85}, {"part": "MeCp", "count": 1, "distances_Å": {"Zr–C": [2.445, 2.468, 2.478, 2.545, 2.552]}, "Hirshfeld_charge_e": -0.05, "Hirshfeld_spin": 0.12}, {"part": "Me", "count": 1, "distances_Å": {"Zr–C": 2.261}, "Hirshfeld_charge_e": -0.25, "Hirshfeld_spin": 0.02}, {"part": "OMe", "count": 1, "distances_Å": {"Zr–O": 1.932}, "Hirshfeld_charge_e": -0.22, "Hirshfeld_spin": 0.01}], "angles_degrees": {"C–Zr–MeCp": [112], "C–Zr–O": [113], "MeCp–Zr–O": [135]}, "zero_point_energy_eV": 5.112, "atoms_Å": "Zr 0.000 0.000 0.000; C -1.322 -1.672 -1.243; C -2.281 -1.085 -0.365; C -3.483 -0.283 -0.777; C -1.897 -1.401 0.956; C -0.712 -2.189 0.917; C -0.371 -2.375 -0.449; H -1.359 -1.645 -2.333; H -3.784 0.417 0.017; H -3.282 0.301 -1.688; H -4.339 -0.946 -0.987; H -2.411 -1.066 1.858; H -0.195 -2.615 1.778; H 0.486 -2.936 -0.825; C -1.079 1.873 0.665; H -1.731 2.224 -0.160; H -0.373 2.695 0.884; H -1.728 1.744 1.549; C 3.212 0.412 -0.758; O 1.860 0.310 -0.423; H 3.776 0.910 0.050; H 3.341 1.003 -1.682; H 3.654 -0.587 -0.922"}}, {"species": "Zr(MeCp)Me(OMe)⁺", "spin": "singlet", "spins_relaxed": ["singlet", "triplet"], "starts_relaxed": {"by the learned potential": 32, "by DFT": 4}, "in_ωB97X-D3(BJ)": {"parts": [{"part": "Zr", "count": 1, "Hirshfeld_charge_e": 0.92}, {"part": "MeCp", "count": 1, "distances_Å": {"Zr–C": [2.419, 2.434, 2.453, 2.466, 2.488]}, "Hirshfeld_charge_e": 0.26}, {"part": "Me", "count": 1, "distances_Å": {"Zr–C": 2.181}, "Hirshfeld_charge_e": -0.11}, {"part": "OMe", "count": 1, "distances_Å": {"Zr–O": 1.873}, "Hirshfeld_charge_e": -0.07}], "angles_degrees": {"C–Zr–MeCp": [109], "C–Zr–O": [104], "MeCp–Zr–O": [119]}, "zero_point_energy_eV": 5.173, "atoms_Å": "Zr 0.000 0.000 0.000; C 0.371 -2.281 -0.762; C -0.510 -1.656 -1.688; C -0.224 -1.352 -3.132; C -1.740 -1.410 -1.001; C -1.607 -1.870 0.332; C -0.297 -2.399 0.486; H 1.394 -2.597 -0.976; H -0.716 -0.422 -3.454; H 0.855 -1.263 -3.318; H -0.609 -2.167 -3.764; H -2.631 -0.962 -1.440; H -2.378 -1.825 1.105; H 0.116 -2.845 1.394; C -1.479 1.524 -0.494; H -1.623 1.715 -1.571; H -1.022 2.445 -0.071; H -2.475 1.385 -0.040; C 2.741 0.728 -1.604; O 1.575 0.619 -0.802; H 3.518 1.267 -1.042; H 2.501 1.288 -2.520; H 3.111 -0.274 -1.868"}}, {"species": "Zr(MeCp)Me(OMe)⁻", "spin": "singlet", "spins_relaxed": ["singlet", "triplet"], "electronic_energies_of_other_low_spins_over_this_one_eV": {"triplet": {"ωB97M-V": 0.16, "PBE0-D3(BJ)": 0.02, "r²SCAN-D4": 0.0, "B2GP-PLYP-D3(BJ)": 0.26}}, "starts_relaxed": {"by the learned potential": 56, "by DFT": 6}, "in_ωB97X-D3(BJ)": {"parts": [{"part": "Zr", "count": 1, "Hirshfeld_charge_e": 0.23}, {"part": "MeCp", "count": 1, "distances_Å": {"Zr–C": [2.365, 2.431, 2.453, 2.586, 2.587]}, "Hirshfeld_charge_e": -0.52}, {"part": "Me", "count": 1, "distances_Å": {"Zr–C": 2.315}, "Hirshfeld_charge_e": -0.37}, {"part": "OMe", "count": 1, "distances_Å": {"Zr–O": 1.974}, "Hirshfeld_charge_e": -0.35}], "angles_degrees": {"C–Zr–MeCp": [110], "C–Zr–O": [113], "MeCp–Zr–O": [138]}, "zero_point_energy_eV": 5.027, "atoms_Å": "Zr 0.000 0.000 0.000; C -1.382 -1.608 -1.190; C -2.350 -1.035 -0.306; C -3.527 -0.205 -0.734; C -1.977 -1.322 1.018; C -0.775 -2.089 1.026; C -0.428 -2.299 -0.353; H -1.478 -1.674 -2.273; H -3.932 0.373 0.111; H -3.230 0.511 -1.518; H -4.339 -0.836 -1.139; H -2.487 -0.938 1.904; H -0.308 -2.538 1.901; H 0.444 -2.852 -0.711; C -1.086 1.925 0.690; H -1.815 2.216 -0.094; H -0.401 2.783 0.832; H -1.647 1.784 1.635; C 3.232 0.524 -0.716; O 1.905 0.307 -0.417; H 3.782 0.953 0.148; H 3.350 1.229 -1.566; H 3.750 -0.417 -0.998"}}], "notes_on_the_results": {"doubts": ["The methods disagree on the spin of ZrMe(OMe): the singlet is lower in ωB97M-V, by up to 0.04 eV. The relaxed ZrMe(OMe) is taken as the triplet in every method.", "In the reference determinant of B2GP-PLYP-D3(BJ), ZrMe(OMe)⁻ is a mixture of spins (⟨S²⟩ is 0.96, against 0.75 for a pure doublet), which makes B2GP-PLYP-D3(BJ) less sure.", "The methods disagree on the spin of MeCp⁺: the singlet is lower in ωB97M-V, by up to 0.04 eV. The relaxed MeCp⁺ is taken as the triplet in every method.", "The methods disagree on the spin of Zr(MeCp)(OMe)⁻: the quartet is lower in PBE0-D3(BJ), by up to 0.03 eV. The relaxed Zr(MeCp)(OMe)⁻ is taken as the doublet in every method.", "In the reference determinant of B2GP-PLYP-D3(BJ), Zr(MeCp)(OMe)⁻ is a mixture of spins (⟨S²⟩ is 1.25, against 0.75 for a pure doublet), which makes B2GP-PLYP-D3(BJ) less sure.", "The methods disagree on the spin of Zr(MeCp)Me⁻: the doublet is lower in ωB97M-V, by up to 0.17 eV. The relaxed Zr(MeCp)Me⁻ is taken as the quartet in every method."]}, "run_times": ["ωB97X-D3(BJ) relaxations of a neutral species, with its vibrations, and its single points in four functionals and with spin–orbit coupling, and its ions at that structure, its Hartree–Fock orbitals and its dipole in small fields, in PySCF (23 atoms): 1,620 s on 16 vCPUs (AMD EPYC).", "search over the ions' shapes, conformers and spins, with the learned potential OrbMol-v2, 7 runs (4 to 23 atoms): 24 to 347 s each on 4 vCPUs (AMD EPYC, Intel Xeon).", "ωB97X-D3(BJ) relaxations of a cation, with its vibrations, and its single points in four functionals and with spin–orbit coupling, in PySCF (23 atoms): 1,083 s on 16 vCPUs (AMD EPYC).", "ωB97X-D3(BJ) relaxations of an anion, with its vibrations, and its single points in four functionals and with spin–orbit coupling, in PySCF (23 atoms): 2,673 s on 16 vCPUs (Intel Xeon).", "search over shapes, conformers and spins, with the learned potential OrbMol-v2, 3 runs (10 to 19 atoms): 43 to 148 s each on 4 vCPUs (AMD EPYC).", "ωB97X-D3(BJ) relaxations of a neutral species, with its vibrations, and its single points in four functionals and with spin–orbit coupling, and its ions at that structure, its Hartree–Fock orbitals and its dipole in small fields, in PySCF, 4 runs (4 to 13 atoms): 35 to 1,457 s each on 4 vCPUs (AMD EPYC).", "ωB97X-D3(BJ) relaxations of a cation, with its vibrations, and its single points in four functionals and with spin–orbit coupling, in PySCF, 4 runs (4 to 13 atoms): 17 to 652 s each on 4 vCPUs (AMD EPYC, Intel Xeon).", "ωB97X-D3(BJ) relaxations of an anion, with its vibrations, and its single points in four functionals and with spin–orbit coupling, in PySCF, 4 runs (4 to 13 atoms): 29 to 1,214 s each on 4 vCPUs (AMD EPYC, Intel Xeon).", "ωB97X-D3(BJ) relaxations of a neutral species, with its vibrations, and its single points in four functionals and with spin–orbit coupling, and its ions at that structure, its Hartree–Fock orbitals and its dipole in small fields, in PySCF, 2 runs (18 to 19 atoms): 3,014 to 3,881 s each on 8 vCPUs (AMD EPYC).", "ωB97X-D3(BJ) relaxations of a cation, with its vibrations, and its single points in four functionals and with spin–orbit coupling, in PySCF, 2 runs (18 to 19 atoms): 1,707 to 1,992 s each on 8 vCPUs (AMD EPYC, Intel Xeon).", "ωB97X-D3(BJ) relaxations of an anion, with its vibrations, and its single points in four functionals and with spin–orbit coupling, in PySCF, 2 runs (18 to 19 atoms): 1,901 to 4,525 s each on 8 vCPUs (AMD EPYC)."]}